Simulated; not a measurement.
{"formula": "CaCu4As2", "space_group": "P4_2/mnm", "property": "relaxed structure and formation energy", "method": {"name": "r²SCAN", "program": "dft", "known_error": "On compounds other than oxides and halides in our tests, it missed measured formation enthalpies by 0.06 eV per atom and volumes by 1.6% on average. Its competing phases and elements may have used any of our builds. Put on one zero, their energies agreed within 0.13 meV per atom in nine of ten, but about one magnetic run in fifty ended in another state."}, "notes": ["A learned potential took the relaxation's first steps, and DFT finished it. No distortion of lower symmetry was looked for, except any that an order of spins or orbitals brings, so the crystal may be unstable against one.", "The hull is built from a list of measured and predicted phases of these elements, in the same method. Most of those were relaxed by a learned potential and then loosely by DFT, which in a few left the potential's cell as it was.", "In our tests the cohesive energies of 22 transition metals missed by 0.4 eV per atom on average, and a compound carries its elements' errors in proportion.", "The states at the Fermi level are averaged over about 0.1 eV.", "The formation energy is relative to fcc Ca, fcc Cu and black As (not its usual form)."], "structure": {"cell": {"a": 7.449, "c": 3.9}, "sites": [["Ca", "2a", 0, 0, 0], ["Cu", "8i", 0.1545, 0.5852, 0], ["As", "4f", 0.2818, 0.2818, 0]], "relaxed_in": "r²SCAN", "before_relaxation": {"source": "a calculated one from the Alexandria database", "space_group": "P4_2/mnm", "cell": {"a": 7.534, "c": 3.923}, "sites": [["Ca", "2a", 0, 0, 0], ["Cu", "8i", 0.1545, 0.5849, 0], ["As", "4f", 0.2812, 0.2812, 0]]}}, "values": {"formation_energy_eV_per_atom": -0.422, "energy_above_hull_meV_per_atom": 0, "cohesive_energy_eV_per_atom": 3.77, "band_gap_eV": 0.0, "states_at_fermi_level_per_eV_per_atom": 0.19, "unenhanced_sommerfeld_coefficient_mJ_per_K2_per_mol_of_atoms": 0.45, "density_g_per_cm3": 6.82, "volume_Å3_per_atom": 15.46, "magnetic_order": "none", "dimensions_of_bonding": 3, "is_polar": false, "nearest_neighbours_Å": {"Cu–As": 2.45, "Ca–As": 2.97}, "neighbours": {"Ca": "6 As (2 at 2.97 and 4 at 3.01 Å) [CaAs₆ octahedron, angles 81 to 99°]", "Cu": "3 As (1 at 2.45 and 2 at 2.48 Å) and 6 Cu (1 at 2.63, 4 at 2.69 and 1 at 2.74 Å)", "As": "6 Cu (2 at 2.45 and 4 at 2.48 Å) and 3 Ca (1 at 2.97 and 2 at 3.01 Å)"}, "shortest_distances_of_other_pairs_Å": {"Ca–Cu": 3.29, "Ca–Ca": 3.9}, "lowest_mixture_of_other_formulas": [{"formula": "Ca2Cu3As4", "space_group": "C222", "share_of_atoms": 0.643, "formation_energy_eV_per_atom": -0.649, "structure_is_from": "our own calculations"}, {"formula": "Cu", "share_of_atoms": 0.357}], "energy_above_that_mixture_meV_per_atom": -5}, "notes_on_the_results": {"notes": ["Through its 6 As, Ca shares edges with 2 Ca and 12 Cu, and corners with 8 Ca (Ca–As–Ca 140°) and 12 Cu. Through its 3 As, Cu shares edges with 3 Ca and 1 Cu, and corners with 3 Ca and 13 Cu (Cu–As–Cu 66 to 147°).", "Another structure of this formula, one from the Materials Project in space group R-3m, lies 15 meV per atom above the crystal.", "The relaxed crystal is itself among the listed phases, one built by analogy with a form of CaCu₄P₂.", "No lower state came from starting with parallel spins.", "Its electrons could fill whole bands, but these overlap the next by at least 0.81 eV."]}, "run_times": {"relaxation_and_ground_state": ["The learned potential PET-MAD, first guess at the structure, which DFT may not use (14 atoms): 14 s on 4 vCPUs (AMD EPYC).", "r²SCAN single point, 5 runs (14 atoms): from 19 s (54 k-points, spin-polarised) to 52 s (400 k-points) on 4 vCPUs, summing to 2.6 min.", "r²SCAN relaxation (14 atoms, 180 k-points, 5 steps): 5 s on 16 vCPUs (AMD EPYC).", "r²SCAN single point with band energies (14 atoms, 216 k-points, bands at 128 k-points): 12 s on 16 vCPUs (AMD EPYC).", "Together these used 16 vCPU-minutes."]}}